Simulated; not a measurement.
{"series": "Ions by the loss of X from Ga(NMe3)X, in the gas", "what_changes": "the ligand X", "about": "These values are gathered from the members' own records, and the series may have further members that aren't given here. A pair of members is compared in the methods that have both. The methods disagree on it if two put it in opposite orders, each by more than any stated margin, and it's otherwise too close to tell if one is within that margin. Signs are counted likewise. A percentage is null where the mean size is within the margin. Agreement between methods doesn't show that they're right.", "quantities": [{"quantity": "the threshold at 0 K of dissociative attachment, with the electron on what is lost, in eV", "methods_and_checks": ["A threshold is the least energy that an electron has to bring for the parts at rest, with no barrier or resonance calculated, and a negative one means that the step gives out energy. Single points in PySCF, in a triple-zeta basis with diffuse functions (quadruple zeta for CCSD(T)), on ωB97X-D3(BJ) structures, with a shared spin–orbit shift and, unless the value is vertical, zero-point energy. A member may never have been made. Each ion has the lowest form that any start reached. Other isomers weren't searched for, and may lie lower. Thresholds of attachment aren't checked against measurements."], "members": [{"member": "e⁻ + GaH(NMe3) → Ga(NMe3) + H⁻ (X = H)", "ωB97M-V": 2.16, "PBE0-D3(BJ)": 2.16, "r²SCAN-D4": 2.14, "B2GP-PLYP-D3(BJ)": 2.3, "CCSD(T)": 2.19}, {"member": "e⁻ + GaMe(NMe3) → Ga(NMe3) + CH3⁻ (X = Me)", "ωB97M-V": 2.63, "PBE0-D3(BJ)": 2.61, "r²SCAN-D4": 2.55, "B2GP-PLYP-D3(BJ)": 2.63, "CCSD(T)": 2.6}, {"member": "e⁻ + GaCl(NMe3) → Ga(NMe3) + Cl⁻ (X = Cl)", "ωB97M-V": 1.29, "PBE0-D3(BJ)": 1.25, "r²SCAN-D4": 1.26, "B2GP-PLYP-D3(BJ)": 1.3, "CCSD(T)": 1.28}], "agreement": {"margin": 0.05, "all methods": {"on_each_member's_sign": {"agree": 3, "disagree": 0}, "on_each_pair's_order": {"agree": 3, "disagree": 0}}, "PBE0-D3(BJ) against ωB97M-V": {"on_each_member's_sign": {"agree": 3, "disagree": 0}, "on_each_pair's_order": {"agree": 3, "disagree": 0}, "mean_difference": -0.02, "mean_absolute_difference_as_percent_of_the_mean_size": 1.0, "mean_absolute_difference_in_changes_between_members_as_percent_of_their_mean_size": 3.0}, "r²SCAN-D4 against ωB97M-V": {"on_each_member's_sign": {"agree": 3, "disagree": 0}, "on_each_pair's_order": {"agree": 3, "disagree": 0}, "mean_difference": -0.0433, "mean_absolute_difference_as_percent_of_the_mean_size": 2.1, "mean_absolute_difference_in_changes_between_members_as_percent_of_their_mean_size": 4.5}, "B2GP-PLYP-D3(BJ) against ωB97M-V": {"on_each_member's_sign": {"agree": 3, "disagree": 0}, "on_each_pair's_order": {"agree": 3, "disagree": 0}, "mean_difference": 0.05, "mean_absolute_difference_as_percent_of_the_mean_size": 2.5, "mean_absolute_difference_in_changes_between_members_as_percent_of_their_mean_size": 10.4}, "CCSD(T) against ωB97M-V": {"on_each_member's_sign": {"agree": 3, "disagree": 0}, "on_each_pair's_order": {"agree": 3, "disagree": 0}, "mean_difference": -0.00333, "mean_absolute_difference_as_percent_of_the_mean_size": 1.2, "mean_absolute_difference_in_changes_between_members_as_percent_of_their_mean_size": 4.5}}}, {"quantity": "the threshold at 0 K of dissociative ionisation, in eV", "methods_and_checks": ["A threshold is the least energy that an electron has to bring for the parts at rest, with no barrier or resonance calculated, and a negative one means that the step gives out energy. Single points in PySCF, in a triple-zeta basis with diffuse functions (quadruple zeta for CCSD(T)), on ωB97X-D3(BJ) structures, with a shared spin–orbit shift and, unless the value is vertical, zero-point energy. A member may never have been made. Each ion has the lowest form that any start reached. Other isomers weren't searched for, and may lie lower. The check that follows covers only the members that are marked as within it. On 16 measured thresholds of dissociative ionisation (of halomethanes, three hydrides and three carbonyls), ωB97M-V is off by a mean of 0.25 eV (2.1%), which passes the limit of 3% that was set beforehand, as do its trends."], "members": [{"member": "e⁻ + GaH(NMe3) → Ga(NMe3)⁺ + H + 2 e⁻ (X = H)", "ωB97M-V": 7.59, "PBE0-D3(BJ)": 7.5, "r²SCAN-D4": 7.67, "B2GP-PLYP-D3(BJ)": 7.45, "CCSD(T)": 7.61}, {"member": "e⁻ + GaMe(NMe3) → Ga(NMe3)⁺ + CH3 + 2 e⁻ (X = Me)", "ωB97M-V": 7.34, "PBE0-D3(BJ)": 7.29, "r²SCAN-D4": 7.27, "B2GP-PLYP-D3(BJ)": 7.23, "CCSD(T)": 7.35}, {"member": "e⁻ + GaCl(NMe3) → Ga(NMe3)⁺ + Cl + 2 e⁻ (X = Cl)", "ωB97M-V": 9.54, "PBE0-D3(BJ)": 9.53, "r²SCAN-D4": 9.67, "B2GP-PLYP-D3(BJ)": 9.46, "CCSD(T)": 9.5}], "agreement": {"margin": 0.05, "all methods": {"on_each_member's_sign": {"agree": 3, "disagree": 0}, "on_each_pair's_order": {"agree": 3, "disagree": 0}}, "PBE0-D3(BJ) against ωB97M-V": {"on_each_member's_sign": {"agree": 3, "disagree": 0}, "on_each_pair's_order": {"agree": 3, "disagree": 0}, "mean_difference": -0.05, "mean_absolute_difference_as_percent_of_the_mean_size": 0.6, "mean_absolute_difference_in_changes_between_members_as_percent_of_their_mean_size": 3.6}, "r²SCAN-D4 against ωB97M-V": {"on_each_member's_sign": {"agree": 3, "disagree": 0}, "on_each_pair's_order": {"agree": 3, "disagree": 0}, "mean_difference": 0.0467, "mean_absolute_difference_as_percent_of_the_mean_size": 1.1, "mean_absolute_difference_in_changes_between_members_as_percent_of_their_mean_size": 9.1}, "B2GP-PLYP-D3(BJ) against ωB97M-V": {"on_each_member's_sign": {"agree": 3, "disagree": 0}, "on_each_pair's_order": {"agree": 3, "disagree": 0}, "mean_difference": -0.11, "mean_absolute_difference_as_percent_of_the_mean_size": 1.3, "mean_absolute_difference_in_changes_between_members_as_percent_of_their_mean_size": 2.7}, "CCSD(T) against ωB97M-V": {"on_each_member's_sign": {"agree": 3, "disagree": 0}, "on_each_pair's_order": {"agree": 3, "disagree": 0}, "mean_difference": -0.00333, "mean_absolute_difference_as_percent_of_the_mean_size": 0.3, "mean_absolute_difference_in_changes_between_members_as_percent_of_their_mean_size": 2.7}}}]}